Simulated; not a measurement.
{"formula": "AgIr2O6", "space_group": "P-31m", "property": "Bader charges", "method": {"name": "r²SCAN, with Bader's analysis of the density", "program": "our DFT code", "known_error": "In our tests on over 100 crystals, our DFT code's and VASP's mean charges of an element differed by 0.01 e in the median, and by about 0.3 e at most, in perchlorates, where our DFT code's match a calculation with all the electrons."}, "notes": ["A Bader charge is not an oxidation state: in a salt it's usually smaller, and in an alloy it also counts how the atoms share the space.", "Our own script averages the atoms' charges, and gives any maximum of the density on a bond between two like atoms of a non-metal or metalloid to those atoms.", "Electrons between the atoms, as in an electride, count as an atom's unless the density has a maximum there.", "The values leave out spin–orbit coupling.", "The remaining notes are on the crystal's structure and ground state.", "Without a U, r²SCAN can turn an insulating oxide or halide with moments into a metal.", "The magnetic orders were compared without spin–orbit coupling, which is strong on Ir, and can change which is lowest.", "r²SCAN can give a metal moments that are too large, or that the real one lacks, and can choose the wrong order."], "caution": "The crystal's structure or ground state is in some doubt; see the notes after the results.", "values": {"mean_charges_e": {"Ag": 1.01, "Ir": 2.07, "O": -0.86}, "mean_basin_volumes_Å3": {"Ag": 16.0, "Ir": 11.4, "O": 11.7}}, "structure": {"cell": {"a": 5.226, "c": 4.605}, "sites": [["Ag", "1a", 0, 0, 0], ["Ir", "2d", "1/3", "2/3", 0.5], ["O", "6k", 0.3734, 0, 0.2745]], "relaxed_in": "r²SCAN", "starting_structure": "a calculated one from the Alexandria database"}, "ground_state": {"method": "r²SCAN", "program": "our DFT code", "energy_above_hull_meV_per_atom": 54, "magnetic_order": "antiferromagnetic"}, "notes_on_the_results": {"notes": ["The remaining notes are on the crystal's structure and ground state.", "In its magnetic order, a distortion strains the crystal by up to 1.2% and shifts atoms by up to 0.01 Å, which is averaged out in the structure that is given.", "Spin–orbit coupling takes the ground state's largest spin moment from 0.53 to 0.37 μB."]}, "run_times": {"this_property": ["Our DFT code, r²SCAN single point with Bader charges (18 atoms, 550 k-points, spin-polarised): 52 s on 16 vCPUs (AMD EPYC)."]}}